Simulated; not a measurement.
{"formula": "URu2Zn", "space_group": "P4/mmm", "property": "Bader charges", "method": {"name": "r²SCAN, with Bader's analysis of the density", "program": "our DFT code", "known_error": "In our tests on over 100 crystals, our DFT code's and VASP's mean charges of an element differed by 0.01 e in the median, and by about 0.3 e at most, in perchlorates, where our DFT code's match a calculation with all the electrons."}, "notes": ["A Bader charge is not an oxidation state: in a salt it's usually smaller, and in an alloy it also counts how the atoms share the space.", "Our own script averages the atoms' charges, and gives any maximum of the density on a bond between two like atoms of a non-metal or metalloid to those atoms.", "Electrons between the atoms, as in an electride, count as an atom's unless the density has a maximum there.", "The values leave out spin–orbit coupling.", "The remaining notes are on the crystal's structure and ground state.", "A partly filled 5f shell has several states in r²SCAN, and a calculation can end in one that is up to 0.1 eV per atom above the lowest, with another gap and another ranking of the magnetic orders. In our tests, r²SCAN's volumes for metals with moments on uranium ran from 4% too small to 7% too large.", "DFT can miss strong correlation in the 5f bands of uranium, so the real states at the Fermi level may be quite different.", "r²SCAN can give a metal moments that are too large, or that the real one lacks, and can choose the wrong order."], "caution": "The crystal's structure or ground state is in some doubt; see the notes after the results.", "values": {"mean_charges_e": {"U": 1.17, "Ru": -0.64, "Zn": 0.11}, "mean_basin_volumes_Å3": {"U": 17.2, "Ru": 16.8, "Zn": 12.1}}, "structure": {"cell": {"a": 4.208, "c": 3.549}, "sites": [["U", "1a", 0, 0, 0], ["Ru", "2e", 0, 0.5, 0.5], ["Zn", "1c", 0.5, 0.5, 0]], "relaxed_in": "r²SCAN", "starting_structure": "a calculated one from the Alexandria database"}, "ground_state": {"method": "r²SCAN", "program": "our DFT code", "energy_above_hull_meV_per_atom": 0, "magnetic_order": "ferromagnetic"}, "notes_on_the_results": {"notes": ["The remaining notes are on the crystal's structure and ground state.", "The ground state's moments on uranium are the spins alone, without the orbital moments that spin–orbit coupling brings. The real moments on uranium, and their order, may be quite different, and in many such metals they vanish.", "The moments vanish in a run with spin–orbit coupling, so the magnetic order that is given may exist only without it."]}, "run_times": {"this_property": ["Our DFT code, r²SCAN single point with Bader charges (4 atoms, 3,146 k-points, spin-polarised): 3.1 min on 4 vCPUs (Intel Xeon)."]}}